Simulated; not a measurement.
{"formula": "La2Mg16Sn", "space_group": "R3m", "property": "Bader charges", "method": {"name": "r²SCAN, with Bader's analysis of the density", "program": "our DFT code", "known_error": "In our tests on over 100 crystals, our DFT code's and VASP's mean charges of an element differed by 0.01 e in the median, and by about 0.3 e at most, in perchlorates, where our DFT code's match a calculation with all the electrons."}, "notes": ["A Bader charge is not an oxidation state: in a salt it's usually smaller, and in an alloy it also counts how the atoms share the space.", "Our own script averages the atoms' charges, and gives any maximum of the density on a bond between two like atoms of a non-metal or metalloid to those atoms.", "Electrons between the atoms, as in an electride, count as an atom's unless the density has a maximum there.", "The values leave out spin–orbit coupling."], "caution": "Some of these results are doubtful; see the notes after them.", "structure": {"cell": {"a": 10.329, "c": 15.183}, "sites": [["La", "3a", 0, 0, 0], ["La", "3a", 0, 0, 0.3443], ["Mg", "3a", 0, 0, 0.5811], ["Mg", "9b", 0.1646, 0.8354, 0.1601], ["Mg", "9b", 0.1653, 0.8347, 0.5056], ["Mg", "9b", 0.1715, 0.8285, 0.8509], ["Mg", "18c", 0.0297, 0.3628, 0.3386], ["Sn", "3a", 0, 0, 0.7751]], "relaxed_in": "r²SCAN", "starting_structure": "a calculated one from the Alexandria database"}, "values": {"mean_charges_e": {"La": 1.14, "Mg": null, "Sn": -2.31}, "mean_basin_volumes_Å3": {"La": 30.4, "Mg": 14.7, "Sn": 48.4}, "electrons_outside_the_atoms_per_formula_unit": null}, "ground_state": {"method": "r²SCAN", "program": "our DFT code", "energy_above_hull_meV_per_atom": 31, "magnetic_order": "none"}, "notes_on_the_results": {"notes": ["The density has maxima away from the nuclei, whose 12.53 electrons per formula unit belong to no atom.", "Some are so faint that a small change of the density could remove them. Mg has +0.79 e with them and about +0.00 without, so its charge is not settled.", "The basins leave out 26% of the cell, where the density is under 0.001 electrons per bohr³ or belongs to no atom."]}, "run_times": {"this_property": ["Our DFT code, r²SCAN single point with Bader charges (19 atoms, 200 k-points): 46 s on 16 vCPUs (AMD EPYC)."]}}